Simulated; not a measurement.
{"material": "amorphous SiO₂/largely crystalline HfO₂ with an oxide layer of 50% Mg and 50% Po, at 10.9×10¹⁴ cations/cm²", "family": "thinner and thicker dipole layers between amorphous silica and largely crystalline hafnia", "design": {"dopant": "Mg", "codopant": "Po", "share": 50, "cations": 12}, "added_cations_1e14_per_cm2": {"Mg": 5.44, "Po": 5.44}, "method": "Learned potentials made this structure. NEP89 quenched the two films, and PET-MAD relaxed them, and then, with every mass set to 25 u, melted the middle of the stack at 5000 K, held it at 3200 K for 4.5 ps, cooled it to 1400 K in 9 ps and then to 100 K, and relaxed it. r²SCAN at 500 eV (PAW, Γ point, dipole correction) then relaxed it for up to 12 steps, towards 0.12 eV/Å. Atoms tagged 0 stayed where the potentials put them, and those tagged 2 moved as one body. The undoped stacks' and crystalline oxides' values were calculated beforehand in the DFT code, with the same PAW files. A threshold shift is the vacuum step of a blank, which is the same stack with a layer of HfO₂, less this stack's. The blank's layer has as many cations as this one. What HSE06 adds to the blank is taken from a blank with eight. No cell was tested for whether bonds still join the silica to the hafnia.", "check_against_measurements": "At this dose the method failed its check. With La, Al and Y, mean shifts from the blank were 0.37 V off, where predicting no shift gives 0.29, though the three came out in the measured order. From the stack with no layer, which wasn't the check's zero, they were 0.20 V off. The measured values were interpolated or scaled from other doses, and the other elements and quantities are unchecked at this one. Measured with Mg alone, in other stacks: −0.2 V (Ritzenthaler et al., ICICDT 2015) and −0.5 V (Sato et al., VLSI Symposium 2008), both at unknown doses. No measured shift was compared for Po.", "limits": "There is no silicon channel, gate metal or fixed charge, and the layer was put at the interface by hand. The potentials have no explicit long-range electrostatics. PET-MAD's energies favour large dipoles more than r²SCAN's do, so it probably exaggerates differences between layers. The slab's free faces can set its gap. The melt's height is fixed by an assumed volume for each oxide, which the added thickness mostly repeats.", "note": "This is one small glass. Its step scatters from glass to glass by 0.6 to 1.2 V, depending on the layer, so only the mean of many is a prediction. A state's shares are as the DFT code divides it among the atoms, and another division would give other shares.", "zero_of_the_shifts": "The blank only adds HfO₂ to HfO₂, which should shift nothing, yet its vacuum step lies 0.41 ± 0.05 V from that of the stack with no layer, for an unknown cause. So the zero of these shifts is unsure by about that much, and those from the blank were mostly more negative than the measured ones.", "threshold_shift_of_all_cells_V": {"mean": -0.661, "standard_error": 0.072, "cells": 127, "mean_from_the_stack_with_no_layer": -0.252}, "r2SCAN": {"vacuum_step_hafnia_less_silica_eV": -1.147, "slab_gap_eV": 3.1, "highest_filled_state_shares": {"O": 0.93, "Si": 0.03, "Hf": 0.0, "Mg": 0.01, "Po": 0.03}, "lowest_empty_state_shares": {"O": 0.49, "Si": 0.02, "Hf": 0.01, "Mg": 0.01, "Po": 0.47}, "threshold_shift_V": -0.8, "largest_force_left_eV_per_angstrom": 0.109, "dopants": {"Mg": {"effective_coordination_number": 4.6, "oxygen_bond_angstrom": 2.034, "share_of_its_oxygens_on_Si": 0.17, "share_of_its_oxygens_on_Hf": 0.67}, "Po": {"effective_coordination_number": 3.91, "oxygen_bond_angstrom": 2.081, "share_of_its_oxygens_on_Si": 0.3, "share_of_its_oxygens_on_Hf": 0.35}}, "Si_O_Si_bridges": 42, "oxygens_on_one_Si": 12, "O_O_bonds": 0}, "structure_from_the_learned_potentials": {"cell_angstrom": [10.5, 10.5, 30.0], "elements": "O O O O O Si O Si O O O O Si O Si O Si O Si O O O O Si O Si Si Si O Si O O O Si O Si Si O Si Si O O Si O O Si O Si O O O O O O O Si Si O O O O Si O O O O O O Si O O Si O O O O Hf O Hf Hf Hf Hf O O O O O O O Hf O O O O O O Hf O Hf Hf O O O O O O Hf O O O O Hf O Hf O O O Hf O Hf O O O O Hf O O O O O Hf Hf Hf O O Hf Hf O O Hf O Hf Hf Hf O Mg O Po O Mg Po O O O Po O Po O O O O Mg Po Mg O O Po O Mg O O O Mg O", "tags": "111010001010100110011111111010010001111111010010001100111010000001000010112111222221212221211121221211112122112121212222221122122212111112112112111111111111111111111111111111", "positions_angstrom": [[4.226, 1.87, 10.348], [2.112, 8.116, 10.124], [10.394, 9.533, 10.807], [7.817, 4.798, 8.028], [0.348, 4.277, 11.993], [1.522, 1.25, 6.277], [5.402, 3.393, 7.771], [4.64, 0.647, 6.408], [5.875, 7.317, 14.186], [2.52, 8.545, 5.457], [4.164, 4.535, 9.83], [1.077, 5.396, 6.758], [4.544, 0.509, 9.548], [9.558, 6.74, 7.989], [8.636, 4.002, 6.872], [10.277, 1.52, 11.841], [3.504, 5.768, 10.667], [3.071, 0.876, 6.163], [10.462, 2.067, 8.63], [6.117, 9.827, 13.292], [3.458, 5.681, 12.265], [7.369, 6.569, 9.668], [7.526, 5.183, 18.933], [0.461, 5.545, 10.961], [8.061, 0.039, 11.562], [1.037, 8.451, 11.308], [6.603, 9.737, 11.705], [1.106, 8.886, 6.174], [4.664, 6.942, 10.324], [4.436, 5.568, 5.776], [0.708, 10.421, 5.714], [0.708, 2.848, 9.835], [4.964, 9.688, 5.774], [10.241, 6.297, 6.57], [1.336, 2.779, 5.671], [5.64, 8.866, 14.597], [0.524, 1.167, 16.248], [9.41, 1.039, 9.373], [3.816, 2.047, 11.945], [9.512, 0.399, 10.868], [4.918, 3.118, 12.631], [9.676, 5.246, 10.015], [2.011, 4.146, 6.304], [0.268, 7.026, 11.622], [1.316, 8.785, 7.801], [4.153, 4.334, 8.256], [0.374, 2.57, 15.413], [5.995, 3.208, 6.246], [0.04, 7.7, 5.792], [4.352, 5.691, 7.397], [6.374, 9.268, 16.019], [1.592, 9.009, 12.717], [7.597, 3.036, 6.141], [9.241, 5.176, 5.902], [3.173, 10.17, 9.364], [0.796, 2.796, 11.454], [6.244, 6.821, 10.799], [9.753, 3.099, 7.613], [6.801, 8.171, 11.48], [5.626, 4.54, 5.382], [3.855, 8.33, 7.696], [4.02, 8.399, 6.066], [4.667, 7.1, 5.33], [5.421, 1.825, 5.642], [1.115, 1.322, 7.822], [5.669, 10.266, 10.493], [2.792, 3.655, 7.657], [5.012, 0.698, 7.992], [2.661, 8.774, 8.718], [3.067, 4.83, 5.262], [0.976, 0.047, 15.066], [8.626, 5.834, 8.957], [0.494, 0.098, 19.291], [5.004, 1.736, 14.889], [2.267, 1.94, 24.737], [9.661, 0.885, 17.128], [3.907, 9.446, 20.582], [5.806, 10.482, 20.9], [7.517, 8.338, 24.31], [2.265, 5.751, 23.215], [0.516, 8.339, 24.313], [0.517, 3.087, 24.312], [7.517, 6.865, 22.922], [9.144, 0.279, 21.087], [0.516, 9.589, 22.728], [5.72, 0.907, 17.586], [0.517, 1.616, 22.922], [5.767, 7.193, 24.736], [0.517, 4.339, 22.729], [7.58, 0.3, 16.762], [9.264, 9.632, 24.683], [3.948, 5.422, 19.108], [2.23, 5.388, 21.122], [8.471, 10.392, 14.926], [9.265, 1.94, 24.736], [7.437, 2.126, 15.94], [4.017, 8.338, 24.313], [7.515, 1.615, 22.922], [4.266, 8.646, 17.349], [5.766, 5.751, 23.214], [5.407, 3.982, 17.03], [9.232, 5.464, 21.055], [5.77, 3.018, 20.812], [5.786, 5.574, 21.052], [2.266, 7.191, 24.738], [9.368, 8.212, 20.896], [5.765, 0.502, 23.212], [9.266, 7.191, 24.738], [1.922, 5.586, 10.22], [2.406, 8.144, 20.743], [4.014, 4.337, 22.731], [0.648, 9.159, 20.616], [7.516, 9.588, 22.726], [5.871, 6.425, 19.177], [4.014, 9.588, 22.729], [8.935, 4.444, 16.53], [2.264, 9.633, 24.686], [2.265, 0.502, 23.213], [0.516, 6.866, 22.923], [9.266, 0.503, 23.211], [5.766, 1.942, 24.737], [5.765, 4.383, 24.688], [0.483, 7.862, 19.002], [3.414, 10.149, 18.716], [7.516, 3.087, 24.313], [4.016, 1.615, 22.923], [5.336, 6.916, 17.231], [4.016, 6.864, 22.926], [7.514, 4.338, 22.729], [2.263, 4.382, 24.689], [7.547, 3.969, 20.611], [9.266, 5.752, 23.213], [7.664, 9.411, 20.585], [0.484, 2.648, 19.035], [7.922, 10.368, 18.808], [2.146, 1.368, 19.296], [3.957, 4.021, 20.606], [9.266, 4.381, 24.686], [2.331, 0.242, 21.077], [9.36, 1.419, 19.378], [5.767, 9.633, 24.685], [0.547, 4.071, 20.622], [9.286, 6.73, 19.42], [4.016, 3.087, 24.314], [9.115, 7.14, 17.35], [5.851, 1.535, 19.488], [2.247, 2.886, 20.779], [8.938, 6.225, 15.585], [0.497, 5.86, 15.787], [0.741, 7.639, 17.022], [0.754, 4.066, 16.839], [7.398, 7.694, 19.574], [1.826, 1.304, 17.196], [4.074, 9.118, 15.132], [4.305, 2.295, 16.781], [4.879, 8.211, 19.352], [6.696, 2.27, 13.971], [2.753, 4.226, 16.362], [6.874, 4.261, 14.284], [0.469, 5.358, 19.052], [2.713, 7.447, 17.376], [7.342, 3.659, 17.316], [5.122, 5.342, 13.536], [2.182, 6.604, 19.494], [9.286, 2.916, 20.863], [6.304, 5.618, 11.909], [9.996, 9.578, 13.941], [10.271, 8.106, 15.247], [3.962, 5.516, 17.118], [3.966, 2.418, 19.043], [3.765, 0.651, 12.668], [2.293, 2.648, 11.975], [2.833, 10.032, 13.836], [7.633, 2.519, 18.949]]}, "structure_after_r2SCAN": {"cell_angstrom": [10.5, 10.5, 30.0], "elements": "O O O O O Si O Si O O O O Si O Si O Si O Si O O O O Si O Si Si Si O Si O O O Si O Si Si O Si Si O O Si O O Si O Si O O O O O O O Si Si O O O O Si O O O O O O Si O O Si O O O O Hf O Hf Hf Hf Hf O O O O O O O Hf O O O O O O Hf O Hf Hf O O O O O O Hf O O O O Hf O Hf O O O Hf O Hf O O O O Hf O O O O O Hf Hf Hf O O Hf Hf O O Hf O Hf Hf Hf O Mg O Po O Mg Po O O O Po O Po O O O O Mg Po Mg O O Po O Mg O O O Mg O", "tags": "111010001010100110011111111010010001111111010010001100111010000001000010112111222221212221211121221211112122112121212222221122122212111112112112111111111111111111111111111111", "positions_angstrom": [[4.181, 1.896, 10.279], [2.126, 8.031, 10.07], [10.451, 9.509, 10.773], [7.817, 4.798, 8.028], [0.298, 4.249, 12.01], [1.522, 1.25, 6.277], [5.402, 3.393, 7.771], [4.64, 0.647, 6.408], [5.934, 7.246, 13.964], [2.52, 8.545, 5.457], [4.155, 4.546, 9.827], [1.077, 5.396, 6.758], [4.532, 0.521, 9.534], [9.558, 6.74, 7.989], [8.636, 4.002, 6.872], [10.316, 1.479, 11.825], [3.492, 5.771, 10.668], [3.071, 0.876, 6.163], [10.462, 2.067, 8.63], [6.169, 9.815, 13.197], [3.506, 5.714, 12.268], [7.361, 6.616, 9.578], [7.713, 4.917, 18.704], [0.436, 5.517, 10.979], [8.11, 0.007, 11.5], [1.076, 8.397, 11.251], [6.637, 9.736, 11.62], [1.106, 8.886, 6.174], [4.646, 6.95, 10.291], [4.436, 5.568, 5.776], [0.708, 10.421, 5.714], [0.691, 2.856, 9.837], [4.964, 9.688, 5.774], [10.241, 6.297, 6.57], [1.336, 2.779, 5.671], [5.741, 8.771, 14.44], [0.698, 1.021, 16.04], [9.428, 1.02, 9.351], [3.834, 2.094, 11.888], [9.562, 0.372, 10.832], [4.964, 3.158, 12.48], [9.644, 5.241, 10.037], [2.011, 4.146, 6.304], [0.254, 7.013, 11.621], [1.316, 8.785, 7.801], [4.153, 4.334, 8.256], [0.53, 2.422, 15.228], [5.995, 3.208, 6.246], [0.04, 7.7, 5.792], [4.352, 5.691, 7.397], [6.524, 9.089, 15.857], [1.694, 8.932, 12.628], [7.597, 3.036, 6.141], [9.241, 5.176, 5.902], [3.169, 10.151, 9.397], [0.802, 2.787, 11.454], [6.238, 6.823, 10.712], [9.753, 3.099, 7.613], [6.802, 8.175, 11.376], [5.626, 4.54, 5.382], [3.855, 8.33, 7.696], [4.02, 8.399, 6.066], [4.667, 7.1, 5.33], [5.421, 1.825, 5.642], [1.115, 1.322, 7.822], [5.699, 10.321, 10.449], [2.792, 3.655, 7.657], [5.012, 0.698, 7.992], [2.661, 8.774, 8.718], [3.067, 4.83, 5.262], [1.096, -0.091, 14.851], [8.626, 5.834, 8.957], [0.701, -0.149, 19.03], [5.242, 1.728, 14.666], [2.461, 1.627, 24.493], [9.844, 0.692, 16.906], [4.093, 9.178, 20.368], [5.998, 10.21, 20.664], [7.71, 8.024, 24.066], [2.459, 5.438, 22.971], [0.71, 8.025, 24.069], [0.711, 2.774, 24.068], [7.711, 6.551, 22.678], [9.362, -0.016, 20.833], [0.71, 9.276, 22.484], [5.898, 0.751, 17.318], [0.711, 1.303, 22.678], [5.961, 6.879, 24.492], [0.711, 4.026, 22.486], [7.729, 0.136, 16.57], [9.458, 9.318, 24.44], [4.117, 5.187, 18.875], [2.41, 5.108, 20.869], [8.563, 10.281, 14.695], [9.459, 1.627, 24.492], [7.672, 2.006, 15.737], [4.211, 8.024, 24.069], [7.709, 1.302, 22.678], [4.468, 8.441, 17.152], [5.96, 5.438, 22.97], [5.588, 3.822, 16.804], [9.425, 5.173, 20.807], [5.954, 2.73, 20.561], [5.962, 5.269, 20.797], [2.46, 6.878, 24.494], [9.561, 7.941, 20.657], [5.959, 0.189, 22.968], [9.46, 6.877, 24.494], [1.901, 5.542, 10.26], [2.588, 7.888, 20.509], [4.208, 4.024, 22.487], [0.828, 8.909, 20.372], [7.71, 9.275, 22.482], [6.051, 6.163, 18.932], [4.208, 9.274, 22.485], [9.109, 4.26, 16.305], [2.458, 9.319, 24.442], [2.459, 0.189, 22.969], [0.71, 6.552, 22.679], [9.46, 0.189, 22.967], [5.96, 1.628, 24.493], [5.959, 4.07, 24.444], [0.677, 7.6, 18.776], [3.65, 9.935, 18.489], [7.71, 2.774, 24.069], [4.21, 1.302, 22.679], [5.54, 6.701, 16.997], [4.21, 6.551, 22.682], [7.708, 4.025, 22.485], [2.457, 4.069, 24.445], [7.728, 3.685, 20.378], [9.46, 5.438, 22.97], [7.853, 9.146, 20.355], [0.675, 2.421, 18.759], [8.104, 10.108, 18.569], [2.343, 1.118, 19.057], [4.149, 3.763, 20.362], [9.46, 4.067, 24.442], [2.519, -0.025, 20.827], [9.557, 1.159, 19.139], [5.96, 9.32, 24.442], [0.733, 3.805, 20.382], [9.457, 6.475, 19.206], [4.21, 2.774, 24.07], [9.226, 6.924, 17.164], [6.022, 1.266, 19.242], [2.43, 2.615, 20.535], [9.118, 6.038, 15.403], [0.661, 5.708, 15.593], [0.931, 7.458, 16.807], [0.906, 3.903, 16.667], [7.562, 7.418, 19.396], [2.031, 1.107, 16.951], [4.195, 9.047, 15.002], [4.466, 2.161, 16.562], [5.058, 7.943, 19.143], [6.96, 2.233, 13.85], [2.916, 4.026, 16.184], [7.058, 4.221, 14.085], [0.649, 5.099, 18.793], [2.91, 7.236, 17.138], [7.527, 3.49, 17.14], [5.229, 5.218, 13.383], [2.37, 6.354, 19.272], [9.48, 2.629, 20.619], [6.364, 5.577, 11.76], [10.107, 9.426, 13.81], [10.364, 8.014, 15.14], [4.116, 5.348, 16.889], [4.142, 2.208, 18.779], [3.773, 0.688, 12.597], [2.31, 2.706, 11.95], [2.932, 9.966, 13.73], [7.825, 2.25, 18.699]]}, "run_times": ["melt and quench of 2 cells with the learned potential PET-MAD, 64 runs (174 atoms): 2,159 to 5,844 s each on 4 vCPUs (AMD EPYC, Intel Xeon).", "r²SCAN relaxation, 128 runs (174 atoms): 508 to 2,954 s each on 16 vCPUs (AMD EPYC, Intel Xeon).", "HSE06 single point, 4 runs (174 atoms): 959 to 1,443 s each on 16 vCPUs (AMD EPYC)."]}